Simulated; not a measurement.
{"formula": "Y4Sn2Sb", "space_group": "I-42d", "property": "magnetic ordering temperature, exchange couplings and magnons", "method": {"name": "r²SCAN linear response, with a classical Monte Carlo", "program": "The DFT code and UppASD 6.0.2"}, "notes": ["The spins are turned slightly, with all the electrons free to relax, and the energy is mapped on E = −Σ J e·e over pairs of unit vectors, so a positive J favours parallel spins.", "The Curie–Weiss temperature is much rougher than an ordering temperature, and can have the wrong sign where couplings compete.", "A coupling's neighbours are the number of such pairs that an atom of its first site has, on average.", "The values leave out spin–orbit coupling."], "caution": "Some of these results are doubtful; see the notes after them.", "structure": {"cell": {"a": 9.266, "c": 9.275}, "sites": [["Y", "16e", 0.0718, 0.1793, 0.305], ["Sn", "8d", 0.374, 0.25, 0.125], ["Sb", "4a", 0, 0, 0]], "relaxed_in": "r²SCAN", "starting_structure": "a calculated one from the Alexandria database"}, "values": {"curie_temperature_K": 124, "mean_field_temperature_K": 137, "curie_weiss_temperature_K": 137, "model_keeps_the_order": true, "magnon_bandwidth_meV": 382, "spin_wave_stiffness_meV_Å2": 2230, "exchange_stiffness_pJ_per_m": 4.5, "mean_spins_with_what_they_induce_μB": {"Y": 0.25}, "chief_couplings": [{"pair": "Y–Y", "distance_Å": 3.55, "neighbours": 1, "J_meV": 2.89}, {"pair": "Y–Y", "distance_Å": 3.58, "neighbours": 2, "J_meV": 4.57}, {"pair": "Y–Y", "distance_Å": 4.01, "neighbours": 2, "J_meV": 0.28}, {"pair": "Y–Y", "distance_Å": 4.42, "neighbours": 6, "J_meV": {"from": 0.79, "to": 1.14}}, {"pair": "Y–Y", "distance_Å": 6.17, "neighbours": 4, "J_meV": 0.34}, {"pair": "Y–Y", "distance_Å": 7.89, "neighbours": 2, "J_meV": 0.62}, {"pair": "Y–Y", "distance_Å": 7.92, "neighbours": 4, "J_meV": 0.62}]}, "ground_state": {"method": "r²SCAN", "program": "dft", "energy_above_hull_meV_per_atom": 39, "magnetic_order": "ferromagnetic"}, "notes_on_the_results": {"notes": ["No d or f shell in it has a moment of over 0.25 μB, so the model takes the atoms with the largest moments for its spins. Such moments needn't act as rigid spins, so its temperatures may be far off.", "In this calculation it is a metal.", "All of one atom's couplings add up to: Y +35.4 meV. The model fades them out between 12 and 24 Å, and each sum is of the faded ones, though the chief couplings are given whole. Couplings that aren't listed change these sums markedly.", "In the model this order is stable against every small turn, so no spiral, canting or other order lies lower.", "Moments this small change their size as they turn, which the model leaves out, so the temperatures may be wrong by a factor of two or more.", "The magnons are from linear spin-wave theory without anisotropy. The higher magnons would be broadened by the electrons' spin flips. The model holds these small moments at a fixed size, so its magnons may be far off.", "The response is on a k-mesh of 216 points, with a smearing of 0.1 eV.", "A metal's distant couplings converge slowly. In our test on 142 metals of up to 16 atoms, by the force theorem, a k-mesh 1.5 times as fine, with the couplings faded out by 36 Å, changed the mean-field temperature by a median 1%. It changed those stiffnesses and magnon speeds that we would give as values by a median 3%, and one in ten by over 14%, and it reversed the order's stability against small turns in 9 of the metals.", "The remaining notes are on the crystal's structure and ground state.", "DFT often gives a metal weak moments that the real one lacks, so this one's may not be real."]}, "run_times": {"this_property": ["r²SCAN single point (14 atoms, 32 k-points, spin-polarised, light settings): 18 s on 4 vCPUs (AMD EPYC).", "r²SCAN single point with exchange couplings (14 atoms, 6×6×6 k-mesh, spin-polarised): 21 min on 16 vCPUs (Intel Xeon).", "UppASD, classical Heisenberg Monte Carlo temperature scan with the model's ground state and spin waves (8 spins and 4,660 couplings per cell, supercells of some thousands of spins): 6.9 min on 2 vCPUs (AMD EPYC).", "Together these used 5.8 vCPU-hours."]}}